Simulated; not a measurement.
{"material": "Au(111) on HfO₂(001) (tetragonal zirconia structure)", "family": "metal films on oxides and halides", "design": {"metal": "Au(111)", "substrate": "t-HfO2(001)"}, "interface": "Au(111) on HfO₂(001) (tetragonal zirconia structure)", "metal_structure": "fcc", "model": "A clean film on a clean face, at 0 K. It is strained to a common cell with at least six of its atoms to a layer, and never to a smaller one or a multiple of that, even where the two lattices match, so it usually meets the face at many different sites. The work of adhesion is the work to part them, or twice the metal's surface energy if that is less. The contact angle follows from it by the Young–Dupré equation.", "method": "r²SCAN+rVV10 with PAW at 450 eV, in the DFT code. The learned potential PET-MAD searched for the face's reconstruction and the film's placing, and DFT relaxed the lowest that it found, with the ceramic's lower half held and the film's outer layers rigid. There is no dipole correction. Each material's crystal and surface energy, and an insulator's band edges, were calculated once beforehand, and aren't among this design's timed runs.", "check_against_measurements": {"summary": "The work of adhesion was compared with published wetting, mostly read at second hand (Harding 1970, Ogino 1973, Li 1992, Gladkikh 2015, and others). Nearly all is of liquid drops, whose works were divided by 0.78, the median ratio of the liquids' measured tensions to the calculated surface energies. On 46 pairs, changes were 0.73 J/m² off, against 0.84 for predicting none, but changes of substrate alone were no better than predicting none, and Fe, Co and Ni on silica came out about 1 J/m² too low. So the least change is supported only for a change of metal. A single contact angle, fitted to all pairs, does better, at 0.60. Pairs that reacted in the laboratory were left out, though some are allowed here, such as Ti on MgO. The angle was not scored, and the height and the barrier are unchecked. Three pairs that were found later, on Y₂O₃ and BaTiO₃, were missed by 0.4 to 0.6 J/m², and leave those figures nearly as they are. Only 16 of the listed crystals were compared, so the rest are unchecked, as are films of Sb, Bi and compounds.", "properties": {"work of adhesion": {"bar": "missed, with an error in a change of 0.73 J/m² where at most 0.45 was allowed, and 73% of signs right where 80% were needed", "least_change_taken_as_resolved": "0.8 J/m²"}}, "failed": {"a work of adhesion's change between two substrates": "an error in a change of 0.68 J/m², against a bar of 0.45 and 0.60 for predicting no change"}}, "work_of_adhesion_J_per_m2": 0.56, "work_to_part_J_per_m2": 0.56, "work_to_part_before_sides_relax_J_per_m2": 0.57, "work_to_part_by_PET_MAD_J_per_m2": 0.17, "given_back_as_sides_relax_J_per_m2": {"film": 0.0, "ceramic": 0.01}, "contact_angle_degrees": 123, "metal_surface_energy_J_per_m2": 1.22, "ceramic_surface_energy_mean_of_both_faces_J_per_m2": 1.74, "first_layer_above_highest_ceramic_atom_angstrom": 2.63, "first_layer_to_nearest_ceramic_atom": {"Au–O": {"least_angstrom": 2.64, "mean_angstrom": 3.01, "film_atoms": 9, "film_atoms_near_the_least": 5, "near_means_within_angstrom": 0.35}, "Au–Hf": {"least_angstrom": 3.75, "mean_angstrom": 3.84, "film_atoms": 9, "film_atoms_near_the_least": 9, "near_means_within_angstrom": 0.35}}, "in_the_top_angstrom_of_a_cell_of_the_bare_face": "1 O and 1 Hf", "area_angstrom2": 63.7, "film_principal_strains": [0.005, -0.033], "angle_as_laid_between_film_shortest_in_plane_bond_and_face_shortest_repeat_degrees": 15.9, "k_mesh": [5, 2, 1], "electron_barrier_with_HSE06_edges_eV": 2.15, "ceramic_HSE06_gap_on_its_mesh_eV": 6.36, "barrier_range_over_the_middle_atoms_eV": 0.33, "barrier_definition": "The bulk's HSE06 conduction edge, lined up on the electrostatic potential at the slab's middle atoms, less the slab's r²SCAN+rVV10 Fermi level. The range is the span of those atoms' line-ups. That span is between single sites of a thin, relaxed slab, and isn't the mean's error. In 173 test designs the innermost atoms alone moved the mean by at most about 0.25 eV.", "bulk_HSE06_and_r2SCAN_edges_seconds_on_16_CPUs": 11, "structure_relaxed_by_PET_MAD": {"cell_angstrom": [[3.569, 3.569, 0.0], [-7.137, 10.706, 0.0], [0.0, 0.0, 30.779]], "elements": ["O", "O", "O", "O", "O", "Hf", "Hf", "Hf", "Hf", "Hf", "O", "O", "O", "O", "O", "O", "O", "O", "O", "O", "Hf", "Hf", "Hf", "Hf", "Hf", "O", "O", "O", "O", "O", "O", "O", "O", "O", "O", "Hf", "Hf", "Hf", "Hf", "Hf", "O", "O", "O", "O", "O", "O", "O", "O", "O", "O", "Hf", "Hf", "Hf", "Hf", "Hf", "O", "O", "O", "O", "O", "Au", "Au", "Au", "Au", "Au", "Au", "Au", "Au", "Au", "Au", "Au", "Au", "Au", "Au", "Au", "Au", "Au", "Au", "Au", "Au", "Au", "Au", "Au", "Au", "Au", "Au", "Au", "Au", "Au", "Au", "Au", "Au", "Au", "Au", "Au", "Au"], "positions_angstrom": [[-1.844, 7.14, 5.5], [-1.844, 10.708, 5.5], [-5.413, 10.708, 5.5], [1.724, 3.571, 5.5], [-1.844, 3.571, 5.5], [-3.631, 7.139, 6.44], [-3.631, 10.708, 6.44], [3.506, 3.571, 6.44], [-0.062, 3.571, 6.44], [-0.062, 7.139, 6.44], [-3.628, 8.924, 7.374], [-3.628, 12.492, 7.374], [-0.059, 1.786, 7.374], [-0.059, 5.355, 7.374], [-0.059, 8.924, 7.374], [-1.828, 7.139, 8.092], [-1.828, 10.708, 8.092], [-5.396, 10.708, 8.092], [1.741, 3.57, 8.092], [-1.828, 3.57, 8.092], [-1.78, 8.923, 9.068], [-5.349, 8.923, 9.068], [-5.349, 12.492, 9.068], [1.788, 5.355, 9.068], [-1.78, 5.355, 9.068], [-3.569, 8.922, 10.091], [-3.569, 12.49, 10.091], [-0.0, 1.784, 10.091], [-0.0, 5.353, 10.091], [-3.569, 5.353, 10.091], [-1.776, 7.137, 10.737], [-1.775, 10.71, 10.734], [-5.345, 10.706, 10.739], [1.793, 3.571, 10.739], [-1.775, 3.571, 10.74], [-3.576, 7.147, 11.696], [-3.574, 10.714, 11.696], [-7.145, 10.714, 11.701], [-0.007, 3.579, 11.7], [-0.008, 7.142, 11.699], [-3.406, 8.931, 12.688], [-3.435, 12.493, 12.678], [0.142, 1.794, 12.683], [0.156, 5.358, 12.689], [0.128, 8.928, 12.674], [-1.524, 7.133, 13.471], [-1.522, 10.722, 13.463], [-5.103, 10.707, 13.47], [2.051, 3.572, 13.473], [-1.531, 3.584, 13.475], [-1.414, 8.93, 14.354], [-4.977, 8.929, 14.376], [2.162, 1.788, 14.372], [2.157, 5.362, 14.366], [-1.407, 5.36, 14.387], [-3.214, 8.93, 15.324], [-3.216, 12.487, 15.308], [0.346, 1.811, 15.321], [0.36, 5.345, 15.324], [0.338, 8.946, 15.305], [-1.927, 4.073, 17.966], [0.839, 4.857, 17.965], [0.044, 2.079, 17.936], [-3.916, 6.046, 17.965], [-1.136, 6.846, 17.961], [-5.889, 8.036, 17.973], [-3.125, 8.822, 17.945], [-4.311, 13.586, 17.968], [-5.095, 10.82, 17.955], [-0.784, 5.27, 20.455], [-1.576, 2.487, 20.428], [1.193, 3.283, 20.424], [-2.768, 7.253, 20.433], [0.012, 8.044, 20.457], [-4.749, 9.233, 20.442], [-1.978, 10.02, 20.427], [-6.73, 11.218, 20.441], [-3.956, 12.01, 20.46], [0.374, 6.473, 22.912], [-0.419, 3.697, 22.912], [-1.212, 0.922, 22.912], [-1.608, 8.456, 22.912], [-2.401, 5.68, 22.912], [-3.591, 10.438, 22.912], [-4.384, 7.662, 22.912], [-5.573, 12.421, 22.912], [-6.366, 9.645, 22.912], [-2.005, 4.094, 25.279], [0.771, 4.887, 25.279], [-0.022, 2.111, 25.279], [-3.987, 6.076, 25.279], [-1.212, 6.87, 25.279], [-5.97, 8.059, 25.279], [-3.194, 8.852, 25.279], [-4.384, 13.61, 25.279], [-5.177, 10.835, 25.279]]}, "structure_relaxed_by_DFT": {"cell_angstrom": [[3.569, 3.569, 0.0], [-7.137, 10.706, 0.0], [0.0, 0.0, 30.779]], "elements": ["O", "O", "O", "O", "O", "Hf", "Hf", "Hf", "Hf", "Hf", "O", "O", "O", "O", "O", "O", "O", "O", "O", "O", "Hf", "Hf", "Hf", "Hf", "Hf", "O", "O", "O", "O", "O", "O", "O", "O", "O", "O", "Hf", "Hf", "Hf", "Hf", "Hf", "O", "O", "O", "O", "O", "O", "O", "O", "O", "O", "Hf", "Hf", "Hf", "Hf", "Hf", "O", "O", "O", "O", "O", "Au", "Au", "Au", "Au", "Au", "Au", "Au", "Au", "Au", "Au", "Au", "Au", "Au", "Au", "Au", "Au", "Au", "Au", "Au", "Au", "Au", "Au", "Au", "Au", "Au", "Au", "Au", "Au", "Au", "Au", "Au", "Au", "Au", "Au", "Au", "Au"], "positions_angstrom": [[-1.844, 7.14, 5.5], [-1.844, 10.708, 5.5], [-5.413, 10.708, 5.5], [1.724, 3.571, 5.5], [-1.844, 3.571, 5.5], [-3.631, 7.139, 6.44], [-3.631, 10.708, 6.44], [3.506, 3.571, 6.44], [-0.062, 3.571, 6.44], [-0.062, 7.139, 6.44], [-3.628, 8.924, 7.374], [-3.628, 12.492, 7.374], [-0.059, 1.786, 7.374], [-0.059, 5.355, 7.374], [-0.059, 8.924, 7.374], [-1.828, 7.139, 8.092], [-1.828, 10.708, 8.092], [-5.396, 10.708, 8.092], [1.741, 3.57, 8.092], [-1.828, 3.57, 8.092], [-1.78, 8.923, 9.068], [-5.349, 8.923, 9.068], [-5.349, 12.492, 9.068], [1.788, 5.355, 9.068], [-1.78, 5.355, 9.068], [-3.569, 8.922, 10.091], [-3.569, 12.49, 10.091], [0.0, 1.784, 10.091], [0.0, 5.353, 10.091], [-3.569, 5.353, 10.091], [-1.775, 7.13, 10.726], [-1.774, 10.713, 10.722], [-5.341, 10.706, 10.729], [1.793, 3.567, 10.722], [-1.772, 3.578, 10.727], [-3.578, 7.146, 11.704], [-3.573, 10.715, 11.708], [-7.147, 10.707, 11.702], [-0.004, 3.586, 11.708], [-0.007, 7.137, 11.702], [-3.389, 8.931, 12.672], [-3.42, 12.494, 12.665], [0.118, 1.792, 12.651], [0.206, 5.364, 12.679], [0.093, 8.922, 12.646], [-1.527, 7.111, 13.457], [-1.518, 10.73, 13.452], [-5.092, 10.713, 13.46], [2.049, 3.556, 13.453], [-1.515, 3.612, 13.456], [-1.421, 8.924, 14.339], [-4.978, 8.931, 14.386], [2.16, 1.787, 14.391], [2.148, 5.364, 14.334], [-1.401, 5.361, 14.422], [-3.21, 8.929, 15.293], [-3.21, 12.489, 15.285], [0.33, 1.808, 15.269], [0.379, 5.349, 15.302], [0.329, 8.937, 15.264], [-1.944, 4.155, 17.927], [0.826, 4.947, 17.934], [0.032, 2.166, 17.927], [-3.937, 6.137, 17.923], [-1.163, 6.927, 17.922], [-5.908, 8.121, 17.94], [-3.139, 8.914, 17.927], [-4.338, 13.664, 17.932], [-5.122, 10.894, 17.919], [-0.794, 5.298, 20.378], [-1.586, 2.516, 20.36], [1.185, 3.311, 20.362], [-2.778, 7.276, 20.368], [0.001, 8.069, 20.378], [-4.757, 9.262, 20.369], [-1.984, 10.048, 20.36], [-6.74, 11.24, 20.376], [-3.965, 12.036, 20.382], [0.388, 6.409, 22.768], [-0.405, 3.634, 22.768], [-1.198, 0.858, 22.768], [-1.594, 8.392, 22.768], [-2.388, 5.616, 22.768], [-3.577, 10.374, 22.768], [-4.37, 7.599, 22.768], [-5.56, 12.357, 22.768], [-6.353, 9.581, 22.768], [-1.991, 4.03, 25.135], [0.784, 4.823, 25.135], [-0.008, 2.048, 25.135], [-3.974, 6.013, 25.135], [-1.198, 6.806, 25.135], [-5.956, 7.995, 25.135], [-3.181, 8.788, 25.135], [-4.37, 13.546, 25.135], [-5.163, 10.771, 25.135]]}, "run_times": ["search of a film's placings with PET-MAD (96 atoms): 106 s on 16 vCPUs (AMD EPYC).", "r²SCAN+rVV10 relaxation of a slab, 5 runs (36 to 96 atoms): 32 to 430 s each on 16 vCPUs (AMD EPYC, Intel Xeon).", "r²SCAN+rVV10 levels of a slab (96 atoms): 77 s on 16 vCPUs (AMD EPYC)."]}